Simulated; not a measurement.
{"formula": "Fe3CoPd12", "space_group": "P4/mmm", "property": "Bader charges", "method": {"name": "r²SCAN, with Bader's analysis of the density", "program": "our DFT code", "known_error": "In our tests on over 100 crystals, our DFT code's and VASP's mean charges of an element differed by 0.01 e in the median, and by about 0.3 e at most, in perchlorates, where our DFT code's match a calculation with all the electrons."}, "notes": ["Sites are numbered by element in the order of the structure's list, and are given only where an element's atoms differ by 0.05 e or more.", "A Bader charge is not an oxidation state: in a salt it's usually smaller, and in an alloy it also counts how the atoms share the space.", "Our own script averages the atoms' charges, and gives any maximum of the density on a bond between two like atoms of a non-metal or metalloid to those atoms.", "Electrons between the atoms, as in an electride, count as an atom's unless the density has a maximum there.", "The remaining notes are on the crystal's structure and ground state.", "r²SCAN puts the magnetic metals Cr, Fe and Co too low in energy beside many of their compounds, so one that has been made can seem unstable, most of all where that element is among its competing phases.", "r²SCAN can give a metal moments that are too large, or that the real one lacks, and can choose the wrong order."], "structure": {"cell": {"a": 3.861, "c": 15.403}, "sites": [["Fe", "1a", 0, 0, 0], ["Fe", "2g", 0, 0, 0.2521], ["Co", "1b", 0, 0, 0.5], ["Pd", "1c", 0.5, 0.5, 0], ["Pd", "1d", 0.5, 0.5, 0.5], ["Pd", "2h", 0.5, 0.5, 0.2498], ["Pd", "4i", 0, 0.5, 0.125], ["Pd", "4i", 0, 0.5, 0.3741]], "relaxed_in": "r²SCAN", "starting_structure": "a calculated one from the Alexandria database"}, "values": {"mean_charges_e": {"Fe": 0.85, "Co": 0.55, "Pd": -0.26}, "charges_of_unlike_sites_e": {"Pd1": -0.28, "Pd2": -0.22, "Pd3": -0.27, "Pd4": -0.28, "Pd5": -0.24}, "mean_basin_volumes_Å3": {"Fe": 10.7, "Co": 11.3, "Pd": 15.5}}, "ground_state": {"method": "r²SCAN", "program": "our DFT code", "energy_above_hull_meV_per_atom": 21, "magnetic_order": "ferromagnetic"}, "run_times": {"this_property": ["Our DFT code, r²SCAN single point with Bader charges (16 atoms, 864 k-points, spin-polarised): 7.4 min on 4 vCPUs (Intel Xeon)."]}}